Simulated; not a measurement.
{"formula": "Ti3NbFe4", "space_group": "P4/mmm", "property": "Bader charges", "method": {"name": "r²SCAN, with Bader's analysis of the density", "program": "our DFT code", "known_error": "In our tests on over 100 crystals, our DFT code's and VASP's mean charges of an element differed by 0.01 e in the median, and by about 0.3 e at most, in perchlorates, where our DFT code's match a calculation with all the electrons."}, "notes": ["Sites are numbered by element in the order of the structure's list, and are given only where an element's atoms differ by 0.05 e or more.", "A Bader charge is not an oxidation state: in a salt it's usually smaller, and in an alloy it also counts how the atoms share the space.", "Our own script averages the atoms' charges, and gives any maximum of the density on a bond between two like atoms of a non-metal or metalloid to those atoms.", "Electrons between the atoms, as in an electride, count as an atom's unless the density has a maximum there.", "The remaining notes are on the crystal's structure and ground state.", "r²SCAN puts the magnetic metals Cr, Fe and Co too low in energy beside many of their compounds, so one that has been made can seem unstable, most of all where that element is among its competing phases.", "r²SCAN can give a metal moments that are too large, or that the real one lacks, and can choose the wrong order."], "values": {"mean_charges_e": {"Ti": 1.21, "Nb": 0.77, "Fe": -1.1}, "charges_of_unlike_sites_e": {"Fe1": -1.21, "Fe2": -0.99}, "mean_basin_volumes_Å3": {"Ti": 10.3, "Nb": 14.4, "Fe": 16.4}}, "structure": {"cell": {"a": 3.023, "c": 12.109}, "sites": [["Ti", "1a", 0, 0, 0], ["Ti", "2g", 0, 0, 0.2467], ["Nb", "1b", 0, 0, 0.5], ["Fe", "2h", 0.5, 0.5, 0.1235], ["Fe", "2h", 0.5, 0.5, 0.3714]], "relaxed_in": "r²SCAN", "starting_structure": "a calculated one from the Alexandria database"}, "ground_state": {"method": "r²SCAN", "program": "our DFT code", "energy_above_hull_meV_per_atom": 58, "magnetic_order": "ferrimagnetic"}, "run_times": {"this_property": ["Our DFT code, r²SCAN single point with Bader charges (8 atoms, 768 k-points, spin-polarised): 1.7 min on 4 vCPUs (AMD EPYC)."]}}